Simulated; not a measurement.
{"formula": "ScAlCO", "space_group": "R-3m", "property": "Raman spectrum", "method": {"name": "harmonic modes at Γ, from force constants, Born charges and Raman tensors by perturbation theory in r²SCAN, with Placzek's formula for a powder's areas at 532 nm and 300 K, off resonance", "program": "The DFT code, with our own scripts for the modes, their symmetries and their areas", "known_error": "In our tests on 40 insulators, half of 110 measured Raman lines were met within 1.4%, and nine in ten within 7%; the line of largest area was the one that is measured strongest in 8 of 10 crystals (whose spectra we took from memory), and no efficiency was set against a measured one."}, "notes": ["Strongest means of largest area. Widths aren't calculated, and a narrow line may stand taller.", "Only a few kinds of bond are examined in naming a mode's motion, so it may also stretch others.", "The remaining notes are on the crystal's structure and ground state.", "A real form can lie above another if it is made at high pressure or temperature. DFT can also misrank two forms, as r²SCAN puts rutile above anatase, and hcp Co above bcc."], "caution": "Some of these results are doubtful; see the notes after them.", "values": {"lines_allowed_by_symmetry": 6, "strongest_line_cm-1": 759, "strongest_line_percent_of_area": 76, "strongest_line_efficiency_1e-9_per_cm_per_sr": 4300, "total_efficiency_1e-9_per_cm_per_sr": 5700, "lines": [{"frequency_cm-1": 210, "symmetry": "Eg", "area_percent_of_strongest": 12, "kinetic_energy_and_motion": "Al 76%, C 22%"}, {"frequency_cm-1": 337, "symmetry": "A1g", "area_percent_of_strongest": 9, "kinetic_energy_and_motion": "Al 65%, C 19%, O 16%"}, {"frequency_cm-1": 417, "symmetry": "Eg", "area_percent_of_strongest": 2, "kinetic_energy_and_motion": "O 98%"}, {"frequency_cm-1": 637, "symmetry": "A1g", "area_percent_of_strongest": 4, "kinetic_energy_and_motion": "C 71%, O 23%"}, {"frequency_cm-1": 638, "symmetry": "Eg", "area_percent_of_strongest": 5, "kinetic_energy_and_motion": "C 78%, Al 22%"}, {"frequency_cm-1": 759, "symmetry": "A1g", "area_percent_of_strongest": 100, "kinetic_energy_and_motion": "O 61%, Al 30%; stretches Al–O"}], "optical_modes_by_where_symmetry_allows_them": {"Raman": "3A1g + 3Eg", "infrared": "4A2u + 4Eu"}, "mean_electronic_permittivity": 7.82}, "structure": {"cell": {"a": 3.27, "c": 30.08}, "sites": [["Sc", "3a", 0, 0, 0], ["Sc", "3b", 0, 0, 0.5], ["Al", "6c", 0, 0, 0.2391], ["C", "6c", 0, 0, 0.1181], ["O", "6c", 0, 0, 0.3002]], "relaxed_in": "r²SCAN", "starting_structure": "a measured one from the Crystallography Open Database"}, "ground_state": {"method": "r²SCAN", "program": "dft", "energy_above_hull_meV_per_atom": 15, "magnetic_order": "none"}, "notes_on_the_results": {"notes": ["In the vibration at 759 cm⁻¹, with the largest move of an atom taken as 0.1 Å, the first-order changes of length include +0.15 Å for Al–O (1.84 Å long), −0.03 Å for Al–C (2.02 Å long), −0.05 Å for Sc–O (2.13 Å long) and +0.03 Å for Sc–C (2.39 Å long).", "With a least direct gap of only 1.46 eV in r²SCAN, the Raman strengths are rough, and in our test a gap of 1.2 eV gave ZnO the wrong strongest line. They grow fast as a gap narrows, so any error in the gap shows in them, and a laser of 2.33 eV that is near the real gap, or above it, gives other strengths, by resonance.", "A separate calculation of its harmonic spectrum, by frozen waves, found no imaginary mode at its own wavevectors.", "The remaining notes are on the crystal's structure and ground state.", "The crystal lies 15 meV per atom above another structure of this formula, one from the Materials Project in space group P6_3mc.", "At its size, the gap in r²SCAN is typically 20 to 40% too narrow, by our tests, and can be under half the real one."]}, "run_times": {"this_property": ["r²SCAN DFPT Γ-point phonons, permittivity and Born charges with their ground state (8 atoms, 256 k-points, 968-point k-mesh for the density and further k-points of its own for the field's response): 26 s on 16 vCPUs (AMD EPYC).", "r²SCAN DFPT Raman tensors and χ⁽²⁾ with their ground state (8 atoms, 98 k-points, 784-point k-mesh for the density and further k-points of its own for the field's response): 85 s on 16 vCPUs (AMD EPYC).", "Together these used 30 vCPU-minutes."]}}